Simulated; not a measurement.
{"material": "amorphous Al₆₂Zr₂₄Hf₁₄ oxide", "family": "amorphous high-κ oxides", "design": {"base": "Al", "second": "Zr", "second_percent": 24, "third": "Hf", "third_percent": 14, "fourth": null, "fourth_percent": 0, "nitrogen": 0}, "nominal_atomic_percent": {"Al": 23.05, "Hf": 5.2, "O": 62.83, "Zr": 8.92}, "method": "One cell of this glass, which learned potentials quenched from the melt and DFT then relaxed. One cell's values scatter about the glass's. Springs kept the hot anions from pairing. So fast a quench leaves more disorder than a real glass has, and the composition may really crystallise or unmix. VASP then calculated the cells in r²SCAN+rVV10 at one k-point, without spin. A cell counts as relaxed if no force is over 0.15 eV/Å. A learned potential proposes how the ions follow a strain or a field, and directions in which it slides are pinned. That can leave one cell's modulus a fifth too high. The moduli are Voigt's averages, an upper bound. Neighbours are counted within 1.32 times the cation's usual distance to its three nearest anions, and their means are over the cations. The mean bond length averages each kind of bond's median. The formation energy is from the elements' crystals and molecules, whose runs had their own cutoff and k-meshes, with no correction. The electrons' responses are plain r²SCAN's. The spectrum is of independent electrons on a finer mesh, with the empty bands raised by HSE06's shift. Tauc's line is fitted where α is 30,000 to 200,000 per cm, and no gap is given where it ends well below the cells' lowest transitions. The index is at 633 nm, from ε∞ in a finite field, with that spectrum's dispersion.", "check_against_measurements": {"summary": "Against measurements on dense films and bulk glasses of oxides and oxynitrides, this method's mean error, and its root-mean-square error in a change, were: density 1% low and 5% (45 cases); Young's modulus 18% low and 21% (29 cases); index 1% high and 3% (34 cases); dielectric constant κ 3% low and 37% (76 cases); Tauc gap 13% low and 23% (31 cases, and 1 with no value). Over amorphous materials of all sorts, they were 1% high and 2% for 50 bond lengths, and 1% high and 13% for 53 coordination numbers. No formation energy or thermal conductivity was compared.", "properties": {"density": {"bar": "met", "least_change_taken_as_resolved": "12%"}, "Young's modulus": {"bar": "missed, with an error in a change of 21% (23% among films), against a bar of 11% and 64% for predicting no change", "least_change_taken_as_resolved": "26%"}, "refractive index": {"bar": "missed, with an error in a change of 4.1% among films, against a bar of 3.5% and 19% for predicting no change", "least_change_taken_as_resolved": "7%"}, "dielectric constant κ": {"bar": "missed, with an error in a change of 37% (45% among films), against a bar of 15% and 90% for predicting no change", "least_change_taken_as_resolved": "57%"}, "Tauc gap": {"bar": "missed, with an error in a change of 23%, against a bar of 9% and 39% for predicting no change", "least_change_taken_as_resolved": "26%"}, "mean bond length": {"bar": "missed, with an error in a change of 2.7% among films, against a bar of 2% and 22% for predicting no change", "least_change_taken_as_resolved": "4%"}, "mean coordination number": {"bar": "missed, with an error in a change of 13% (15% among films), against a bar of 10% and 69% for predicting no change", "least_change_taken_as_resolved": "17%"}}}, "atoms_in_the_cell": {"Al": 22, "Hf": 5, "O": 61, "Zr": 9}, "density_g_per_cm3": 4.939, "youngs_modulus_gpa": 145.527, "mean_coordination": 5.389, "mean_bond_length_angstrom": 1.955, "formation_energy_ev_per_atom": -3.392, "static_dielectric_constant": 15.185, "refractive_index": 1.901, "tauc_gap_ev": 5.53, "bulk_modulus_gpa": 136.37, "shear_modulus_gpa": 55.035, "electronic_dielectric_constant": 3.526, "hse06_gap_between_levels_at_gamma_ev": 5.194, "failures": [], "structure_from_the_learned_potential": {"cubic_cell_side_angstrom": 10.346, "positions_angstrom": {"Al": [[6.99, 0.989, 7.363], [0.667, 8.138, 3.459], [4.701, 8.56, 3.821], [8.626, 1.647, 2.697], [1.482, 1.902, 9.278], [9.798, 10.16, 8.995], [2.259, 8.815, 9.378], [1.486, 2.472, 2.347], [0.501, 0.234, 1.194], [5.704, 5.614, 6.441], [4.055, 3.615, 1.052], [9.658, 2.072, 6.946], [4.354, 2.229, 8.662], [0.94, 9.09, 6.162], [0.491, 4.911, 7.953], [8.59, 10.13, 4.878], [0.818, 0.907, 4.488], [5.601, 7.039, 9.16], [7.5, 9.519, 10.119], [6.606, 1.973, 0.595], [3.447, 5.051, 8.429], [6.888, 4.36, 9.235]], "Hf": [[9.493, 7.586, 0.996], [6.006, 6.913, 1.682], [4.093, 0.417, 1.131], [9.83, 3.779, 0.368], [5.908, 1.213, 4.179]], "O": [[4.599, 6.369, 7.823], [8.414, 8.487, 5.533], [6.443, 4.488, 7.558], [8.004, 0.014, 8.439], [4.878, 10.178, 3.09], [1.113, 10.108, 9.805], [3.677, 9.646, 9.982], [1.28, 7.604, 5.18], [6.939, 0.344, 5.706], [1.921, 4.942, 5.062], [3.833, 3.578, 7.516], [9.933, 5.714, 0.699], [2.384, 8.617, 7.535], [6.233, 0.296, 0.404], [4.986, 5.04, 1.903], [4.63, 7.32, 0.216], [9.239, 5.283, 4.941], [1.01, 3.809, 9.25], [5.918, 2.952, 9.641], [9.268, 8.293, 9.483], [8.128, 2.608, 1.227], [0.001, 1.196, 2.801], [6.602, 5.859, 10.034], [3.579, 2.145, 10.325], [4.239, 5.434, 5.485], [10.247, 3.707, 6.785], [7.515, 8.169, 1.074], [3.606, 4.844, 10.117], [9.542, 7.14, 3.218], [5.368, 2.377, 1.848], [9.478, 6.06, 7.651], [7.81, 0.2, 3.326], [6.689, 8.334, 8.764], [9.102, 0.068, 0.414], [7.47, 5.719, 2.548], [7.515, 2.584, 3.773], [1.844, 2.37, 4.21], [0.005, 3.711, 2.494], [2.768, 1.354, 8.103], [2.021, 5.749, 7.665], [4.062, 8.498, 5.468], [5.312, 0.958, 7.875], [0.489, 8.89, 1.844], [6.26, 7.757, 3.653], [2.597, 3.865, 2.025], [1.598, 6.656, 2.755], [1.887, 0.184, 5.781], [4.053, 7.57, 2.539], [10.076, 9.235, 7.371], [8.58, 3.993, 9.173], [7.168, 6.66, 6.553], [10.343, 1.432, 8.376], [4.948, 3.174, 4.243], [7.935, 2.459, 7.012], [4.258, 1.262, 5.458], [0.106, 9.55, 4.429], [6.742, 4.984, 4.995], [2.307, 0.74, 1.973], [1.902, 7.336, 10.242], [0.742, 2.063, 0.6], [9.658, 1.208, 5.44]], "Zr": [[3.63, 10.331, 6.836], [0.481, 5.219, 3.689], [8.314, 4.559, 6.636], [6.406, 4.129, 3.155], [7.87, 6.827, 4.428], [3.32, 3.376, 5.323], [8.433, 7.938, 7.608], [2.867, 6.787, 6.076], [2.971, 6.368, 1.214]]}}, "structure_relaxed_by_dft": {"cubic_cell_side_angstrom": 10.335, "positions_angstrom": {"Al": [[6.978, 0.978, 7.351], [0.665, 8.13, 3.457], [4.701, 8.554, 3.816], [8.63, 1.686, 2.717], [1.479, 1.879, 9.268], [9.789, 10.142, 8.982], [2.253, 8.81, 9.367], [1.476, 2.462, 2.347], [0.492, 0.237, 1.194], [5.701, 5.614, 6.431], [4.044, 3.61, 1.06], [9.636, 2.074, 6.943], [4.344, 2.22, 8.651], [0.941, 9.084, 6.152], [0.493, 4.91, 7.948], [8.578, 10.123, 4.862], [0.815, 0.908, 4.484], [5.596, 7.021, 9.155], [7.496, 9.495, 10.112], [6.604, 1.955, 0.593], [3.441, 5.044, 8.423], [6.879, 4.337, 9.225]], "Hf": [[9.512, 7.57, 0.992], [6.004, 6.906, 1.682], [4.091, 0.416, 1.134], [9.823, 3.761, 0.357], [5.897, 1.225, 4.166]], "O": [[4.592, 6.364, 7.816], [8.407, 8.486, 5.522], [6.436, 4.492, 7.552], [7.994, 10.332, 8.416], [4.873, 10.17, 3.085], [1.117, 10.113, 9.793], [3.675, 9.635, 9.968], [1.286, 7.609, 5.166], [6.926, 0.342, 5.692], [1.918, 4.952, 5.063], [3.831, 3.576, 7.508], [9.934, 5.696, 0.684], [2.385, 8.612, 7.53], [6.22, 0.281, 0.399], [4.968, 5.033, 1.905], [4.622, 7.31, 0.218], [9.236, 5.276, 4.927], [1.014, 3.791, 9.23], [5.909, 2.929, 9.626], [9.272, 8.283, 9.47], [8.115, 2.606, 1.229], [0.004, 1.193, 2.801], [6.575, 5.828, 10.034], [3.578, 2.14, 10.317], [4.24, 5.427, 5.478], [10.236, 3.704, 6.78], [7.523, 8.146, 1.069], [3.595, 4.835, 10.111], [9.532, 7.133, 3.204], [5.365, 2.364, 1.846], [9.466, 6.055, 7.643], [7.8, 0.229, 3.313], [6.698, 8.301, 8.777], [9.09, 0.068, 0.402], [7.462, 5.719, 2.544], [7.519, 2.601, 3.793], [1.823, 2.383, 4.213], [10.31, 3.685, 2.486], [2.761, 1.35, 8.092], [2.02, 5.748, 7.663], [4.064, 8.494, 5.461], [5.302, 0.948, 7.864], [0.498, 8.891, 1.847], [6.254, 7.751, 3.645], [2.583, 3.853, 2.031], [1.588, 6.648, 2.745], [1.893, 0.185, 5.762], [4.043, 7.571, 2.537], [10.073, 9.229, 7.364], [8.568, 3.974, 9.159], [7.152, 6.671, 6.54], [10.32, 1.43, 8.367], [4.939, 3.173, 4.223], [7.914, 2.453, 7.008], [4.258, 1.272, 5.452], [0.097, 9.541, 4.425], [6.733, 4.984, 4.992], [2.308, 0.741, 1.983], [1.877, 7.338, 10.236], [0.743, 2.054, 0.6], [9.639, 1.214, 5.433]], "Zr": [[3.633, 10.311, 6.824], [0.485, 5.196, 3.674], [8.303, 4.554, 6.623], [6.399, 4.131, 3.153], [7.866, 6.821, 4.425], [3.322, 3.375, 5.32], [8.426, 7.935, 7.598], [2.864, 6.78, 6.071], [2.965, 6.366, 1.212]]}}, "run_times": ["melt and quench on the learned potential PET-MAD-S 1.6 (with VASP's single points, to correct its pressure), 6 runs (97 to 102 atoms): 9,178 to 10,288 s each on 4 vCPUs (AMD EPYC).", "r²SCAN+rVV10 relaxation in VASP, 6 runs (97 to 102 atoms): 210 to 543 s each on 16 vCPUs (AMD EPYC, Intel Xeon).", "r²SCAN response to a field in VASP, 4 runs (97 to 102 atoms): 740 to 2,430 s each on 16 vCPUs (AMD EPYC, Intel Xeon).", "r²SCAN+rVV10 force constants in VASP, 4 runs (97 to 102 atoms): 449 to 841 s each on 16 vCPUs (AMD EPYC, Intel Xeon).", "r²SCAN+rVV10 elastic constants in VASP, 6 runs (97 to 102 atoms): 661 to 1,125 s each on 16 vCPUs (AMD EPYC, Intel Xeon).", "HSE06 levels in VASP, 4 runs (97 to 102 atoms): 191 to 269 s each on 16 vCPUs (AMD EPYC).", "r²SCAN optical spectrum in VASP, 4 runs (97 to 102 atoms): 699 to 890 s each on 16 vCPUs (AMD EPYC)."]}